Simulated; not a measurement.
{"formula": "TiNi6Cu", "space_group": "P4/mmm", "property": "Bader charges", "method": {"name": "r²SCAN, with Bader's analysis of the density", "program": "our DFT code", "known_error": "In our tests on over 100 crystals, our DFT code's and VASP's mean charges of an element differed by 0.01 e in the median, and by about 0.3 e at most, in perchlorates, where our DFT code's match a calculation with all the electrons."}, "notes": ["A Bader charge is not an oxidation state: in a salt it's usually smaller, and in an alloy it also counts how the atoms share the space.", "Our own script averages the atoms' charges, and gives any maximum of the density on a bond between two like atoms of a non-metal or metalloid to those atoms.", "Electrons between the atoms, as in an electride, count as an atom's unless the density has a maximum there."], "caution": "The crystal's structure or ground state is in some doubt; see the notes after the results.", "structure": {"cell": {"a": 5.024, "c": 3.505}, "sites": [["Ti", "1a", 0, 0, 0], ["Ni", "2f", 0, 0.5, 0], ["Ni", "4k", 0.2529, 0.2529, 0.5], ["Cu", "1c", 0.5, 0.5, 0]], "relaxed_in": "r²SCAN", "starting_structure": "a calculated one from the Alexandria database"}, "values": {"mean_charges_e": {"Ti": 1.44, "Ni": -0.25, "Cu": 0.05}, "mean_basin_volumes_Å3": {"Ti": 8.7, "Ni": 11.5, "Cu": 10.6}}, "ground_state": {"method": "r²SCAN", "program": "our DFT code", "energy_above_hull_meV_per_atom": 42, "magnetic_order": "ferromagnetic"}, "repeats": [{"of": "Bader's analysis", "report": ["The program critic2 divided VASP's r²SCAN density of our DFT code's structure among the atoms by Bader's method.", "Bader charges, in e, as each element's mean: Ti +1.43, Ni −0.24 and Cu +0.03."]}], "notes_on_the_results": {"notes": ["The remaining notes are on the crystal's structure and ground state.", "DFT often gives a metal weak moments that the real one lacks, so this one's may not be real."]}, "run_times": {"this_property": ["Our DFT code, r²SCAN single point with Bader charges (8 atoms, 980 k-points, spin-polarised): 97 s on 4 vCPUs (AMD EPYC)."]}}